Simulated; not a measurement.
{"formula": "AgCuIn2Se4", "space_group": "I-4", "property": "surface energy and band edges", "of": {"face": "(1 1 0)", "terminations": ["Se, with AgIn at 0.12 Å beneath it as cut", "CuInSe2, with Se at 1.97 Å beneath it as cut"]}, "method": {"name": "r²SCAN+rVV10 on a slab, with HSE06 for the band edges that are marked so", "program": "dft", "known_error": "In our tests on ten faces, ionisation energies were on average 0.4 eV off in HSE06 and 0.8 in r²SCAN, and up to 1.1 and 1.7 too low (MgO), and seven faces' affinities 0.3 and 0.4 eV off on average, and up to 0.9 and 1.2; the surface energy is untested."}, "notes": ["Those differ slightly, which adds to the error of any difference between the runs, and can by itself fail a check.", "The cut breaks 4.0 In–Se (2.60 to 2.61 Å), 2.0 Ag–Se (2.62 Å) and 2.0 Cu–Se (2.41 Å) bonds per nm², for the two new faces together.", "The slab's two sides differ, so its energy and stress are their means, and any pair of numbers is in the order of the terminations.", "The slab is bare and stoichiometric. A learned potential (PET-OMat) chose its cut and starting positions, from which r²SCAN+rVV10 relaxed it, with its middle held. A reconstruction may have been missed.", "The remaining notes are on the crystal's structure and ground state.", "r²SCAN+rVV10 puts Cu's and Ag's filled d levels too high, so such a compound's gap is typically 0.6 to 1.1 eV too narrow, and can close."], "structure": {"cell": {"a": 5.911, "c": 11.831}, "sites": [["Ag", "2a", 0, 0, 0], ["Cu", "2c", 0, 0.5, 0.25], ["In", "2b", 0, 0, 0.5], ["In", "2d", 0, 0.5, 0.75], ["Se", "8g", 0.2338, 0.263, 0.3678]], "relaxed_in": "r²SCAN+rVV10", "starting_structure": "a calculated one from the Materials Project", "slab": {"atoms": 40, "thickness_A": 20.9, "surface_cell": {"a": 7.24, "b": 7.24, "gamma": 109.5}}}, "values": {"mean_surface_energy_J_per_m2": 0.5, "ionisation_energy_eV": [5.28, 5.28], "electron_affinity_eV": [5.17, 5.17], "ionisation_energy_hse06_eV": [5.77, 5.77], "electron_affinity_hse06_eV": [4.95, 4.94], "mean_tensile_surface_stress_averaged_over_directions_N_per_m": 0.5, "outer_atoms_move_out_from_slab_middle_A": [{"Se": -0.08}, {"Se": {"least": 0.03, "greatest": 0.47}, "Cu": -0.62, "In": -0.57}]}, "ground_state": {"method": "r²SCAN+rVV10", "program": "dft", "energy_above_hull_meV_per_atom": 4, "magnetic_order": "none"}, "run_times": {"this_property": ["The learned potential PET-OMat, first guess at the structure, which DFT may not use (8 atoms): 10 s on 4 vCPUs (AMD EPYC).", "The learned potential PET-OMat, screening and relaxations of candidate slabs, 3 runs (at most 128 atoms): from 89 s (1 face) to 6.2 min (14 faces) on 16 vCPUs (AMD EPYC), summing to 9.5 min.", "r²SCAN+rVV10 single point, 26 runs: from 12 s (16 atoms, 90 k-points) to 3.4 min (64 atoms, 50 k-points, cell with vacuum) on 16 vCPUs (AMD EPYC), summing to 29 min.", "r²SCAN+rVV10 single point, 2 runs (8 atoms): 28 s (144 k-points) and 29 s (140 k-points) on 4 vCPUs (AMD EPYC).", "r²SCAN+rVV10 relaxation in a fixed cell, 10 runs (cell with vacuum): from 51 s (24 atoms, 16 k-points, 5 steps) to 3.5 min (64 atoms, 8 k-points, 8 steps) on 16 vCPUs (AMD EPYC), summing to 18 min.", "r²SCAN+rVV10 single point with band energies, 5 runs (cell with vacuum): from 69 s (32 atoms, 20 k-points, bands at 29 k-points) to 4.4 min (64 atoms, 15 k-points, bands at 22 k-points) on 16 vCPUs (AMD EPYC), summing to 13 min.", "r²SCAN+rVV10 single point with band energies, 2 runs (8 atoms, bands at 1 k-point): 9 s (75 k-points) and 12 s (5×5×5 k-mesh) on 4 vCPUs (AMD EPYC).", "HSE06 single point (8 atoms, 75 k-points): 21 s on 16 vCPUs (AMD EPYC).", "HSE06 single point, 4 runs: from 52 s (8 atoms, 75 k-points) to 12 min (24 atoms, 9 k-points, cell with vacuum) on 16 vCPUs (AMD EPYC), summing to 34 min.", "HSE06 single point, 2 runs (48 atoms, cell with vacuum): 30 min (4 k-points) and 39 min (6 k-points) on 32 vCPUs (AMD EPYC).", "HSE06 single point with band energies (8 atoms, 75 k-points, bands at 3 k-points): 45 s on 16 vCPUs (AMD EPYC).", "Together these used 65 vCPU-hours.", "These runs were for 5 cuts of its faces together."]}}